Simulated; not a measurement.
{"formula": "Ti2CuSi4", "space_group": "Cmcm", "property": "relaxed structure and formation energy", "method": {"name": "r²SCAN", "program": "dft", "known_error": "On alloys and other crystals with few anions or none in our tests, it missed measured formation enthalpies by 0.05 eV per atom and volumes by 1.5% on average. Its competing phases and elements may have used one too. Put on one zero, their energies agreed within 0.13 meV per atom in nine of ten, but about one magnetic run in fifty ended in another state."}, "notes": ["A learned potential took the relaxation's first steps, and DFT finished it. No distortion of lower symmetry was looked for, except any that an order of spins or orbitals brings, so the crystal may be unstable against one.", "The hull is built from a list of measured and predicted phases of these elements, in the same method. Most of those were relaxed by a learned potential and then loosely by DFT, which in a few left the potential's cell as it was.", "In our tests the cohesive energies of 22 transition metals missed by 0.4 eV per atom on average, and a compound carries its elements' errors in proportion.", "The states at the Fermi level are averaged over about 0.1 eV.", "A label such as Ti1 counts that element's sites, in the structure's order.", "The formation energy is relative to ω-Ti (lower in r²SCAN than its usual form), fcc Cu and diamond Si.", "The TiSi₂ in the mixture lies 23 meV per atom below its usual form, which is in space group Fddd (COD 1532210).", "Our list of phases has no other structure of this formula, so none was compared."], "structure": {"cell": {"a": 3.551, "b": 30.645, "c": 3.563}, "sites": [["Ti", "4c", 0, 0.045, 0.25], ["Ti", "4c", 0, 0.3256, 0.25], ["Cu", "4c", 0, 0.75, 0.25], ["Si", "4c", 0, 0.1981, 0.25], ["Si", "4c", 0, 0.474, 0.25], ["Si", "4c", 0, 0.6109, 0.25], ["Si", "4c", 0, 0.8892, 0.25]], "relaxed_in": "r²SCAN", "before_relaxation": {"source": "a calculated one, made by putting other elements into a structure from the Materials Project or the Crystallography Open Database and relaxing it with the learned potential PET-OMat", "space_group": "Cmcm", "cell": {"a": 3.577, "b": 30.559, "c": 3.596}, "sites": [["Ti", "4c", 0, 0.0453, 0.25], ["Ti", "4c", 0, 0.3251, 0.25], ["Cu", "4c", 0, 0.7502, 0.25], ["Si", "4c", 0, 0.197, 0.25], ["Si", "4c", 0, 0.4741, 0.25], ["Si", "4c", 0, 0.6111, 0.25], ["Si", "4c", 0, 0.8895, 0.25]]}}, "values": {"formation_energy_eV_per_atom": -0.488, "energy_above_hull_meV_per_atom": 0, "cohesive_energy_eV_per_atom": 5.05, "band_gap_eV": 0.0, "states_at_fermi_level_per_eV_per_atom": 0.31, "unenhanced_sommerfeld_coefficient_mJ_per_K2_per_mol_of_atoms": 0.73, "density_g_per_cm3": 4.65, "volume_Å3_per_atom": 13.85, "magnetic_order": "none", "dimensions_of_bonding": 3, "is_polar": false, "nearest_neighbours_Å": {"Cu–Si": 2.38, "Si–Si": 2.39, "Ti–Si": 2.58}, "neighbours": {"Ti1": "10 Si (4 at 2.58, 4 at 2.69 and 2 at 2.81 Å) and 2 Ti at 3.28 Å", "Ti2": "8 Si (4 at 2.62 and 4 at 2.64 Å) and 4 Cu at 2.92 Å [distorted cuboctahedron]", "Cu": "4 Si (2 at 2.38 and 2 at 2.39 Å), 4 Cu at 2.51 Å and 4 Ti at 2.92 Å [cuboctahedron]", "Si1": "4 Cu (2 at 2.38 and 2 at 2.39 Å) and 4 Ti at 2.62 Å", "Si2": "2 Si at 2.39 Å and 6 Ti (4 at 2.58 and 2 at 2.81 Å)", "Si3 and Si4": "4 Si at 2.51 Å and 4 Ti at 2.64 to 2.69 Å"}, "lowest_mixture_of_other_formulas": [{"formula": "TiCuSi2", "space_group": "P4/nmm", "share_of_atoms": 0.571, "formation_energy_eV_per_atom": -0.435, "structure_is_by_analogy": true}, {"formula": "TiSi2", "space_group": "Cmcm", "share_of_atoms": 0.429, "formation_energy_eV_per_atom": -0.547, "structure_is_from": "the Materials Project"}], "energy_above_that_mixture_meV_per_atom": -6}, "notes_on_the_results": {"notes": ["No lower state came from starting with parallel spins."]}, "run_times": {"relaxation_and_ground_state": ["The learned potential PET-MAD, first guess at the structure, which DFT may not use (14 atoms): 16 s on 4 vCPUs (AMD EPYC).", "r²SCAN single point, 5 runs (14 atoms): from 11 s (180 k-points, light settings) to 36 s (630 k-points) on 4 vCPUs (Intel Xeon), summing to 1.9 min.", "r²SCAN relaxation, 2 runs (14 atoms): 50 s (630 k-points, 4 steps) and 51 s (432 k-points, 6 steps) on 4 vCPUs (Intel Xeon 6975P-C).", "r²SCAN single point with band energies (14 atoms, 432 k-points, bands at 230 k-points): 14 s on 16 vCPUs (AMD EPYC).", "Together these used 19 vCPU-minutes."]}}